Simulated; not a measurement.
{"material": "amorphous Si₂₃Ag₂₀S₅₇", "nominal_atomic_percent": {"Ag": 20.0, "S": 57.0, "Si": 23.0}, "how_its_cells_were_made": "The learned potential PET-MAD-S 1.6 cooled 6 melts of about 100 atoms (starting temperature 1700 to 1900 K) at 18 to 21 K/ps, under 1 GPa and with its pressure corrected to DFT's, to 45% of their starting temperature, and then to 300 K in a few ps. VASP, in r²SCAN+rVV10 without spin, then relaxed each glass's atoms and volume at 0 K. The melts were cooled under a load, which was chosen to bring six trial glasses near their measured densities. So fast a quench leaves more disorder than a real glass has, and the composition may really crystallise or unmix.", "cell": "Number 1 of 6. One cell's values scatter about the glass's.", "atoms_in_the_cell": {"Ag": 20, "S": 57, "Si": 23}, "structure": {"method": "A learned potential's quench, last relaxed in r²SCAN+rVV10 by our DFT code.", "cubic_cell_side_angstrom": 13.09, "positions_angstrom": {"Ag": [[4.96, 8.43, 10.5], [10.99, 12.86, 6.71], [0.38, 5.62, 8.35], [11.9, 5.19, 4.85], [8.62, 0.59, 1.46], [1.94, 1.88, 8.39], [7.73, 9.34, 2.99], [6.49, 7.46, 4.99], [3.62, 3.26, 1.36], [12.6, 12.66, 12.63], [9.01, 8.93, 8.69], [0.08, 8.58, 3.77], [11.89, 11.28, 3.44], [0.87, 4.28, 1.7], [6.28, 9.87, 7.87], [9.5, 3.95, 3.91], [8.04, 3.48, 6.43], [8.85, 10.85, 6.27], [12.21, 2.11, 10.86], [11.67, 10.75, 10.46]], "S": [[1.34, 8.67, 11.95], [9.94, 2.05, 5.77], [5.45, 7.62, 8.12], [2.73, 5.69, 6.81], [11.21, 12.95, 1.49], [6.98, 3.46, 3.01], [8.95, 12.12, 10.31], [6.81, 7.02, 2.52], [10.17, 6.47, 3.61], [4.82, 1.11, 1.97], [8.52, 7.82, 6.5], [12.89, 3.86, 6.64], [9.02, 0.4, 11.9], [5.43, 1.91, 5.35], [9.93, 4.75, 7.83], [2.09, 2.53, 4.9], [4.04, 4.87, 3.49], [8.91, 6.57, 13.09], [4.73, 3.09, 8.99], [3.22, 11.57, 12.94], [12.99, 12.84, 5.08], [9.63, 2.97, 1.39], [7.95, 1.92, 8.93], [10.97, 9.48, 12.5], [10.99, 6.73, 10.27], [1.6, 0.46, 2.16], [11.53, 1.39, 8.65], [3.82, 8.09, 4.99], [5.62, 6.83, 12.35], [7.0, 12.1, 7.31], [3.86, 11.02, 3.29], [9.79, 9.99, 4.12], [7.66, 12.9, 3.58], [2.51, 5.02, 13.01], [12.01, 7.91, 5.9], [5.54, 12.94, 10.37], [3.54, 8.22, 1.47], [11.01, 10.61, 8.01], [12.45, 2.85, 3.19], [12.91, 2.57, 0.03], [3.26, 1.8, 11.79], [3.19, 0.09, 7.23], [7.79, 9.12, 10.84], [0.72, 12.09, 10.67], [6.18, 10.05, 0.83], [9.95, 3.61, 11.29], [12.28, 6.78, 0.55], [0.39, 8.15, 8.9], [1.08, 6.21, 3.56], [6.26, 5.1, 6.2], [6.56, 2.88, 12.03], [1.24, 10.48, 6.81], [4.16, 4.74, 10.12], [7.56, 5.75, 9.87], [0.97, 3.61, 9.93], [3.32, 10.17, 9.75], [0.46, 10.04, 1.86]], "Si": [[7.33, 12.97, 9.18], [3.65, 7.64, 7.1], [3.37, 0.92, 5.38], [3.41, 13.08, 3.19], [2.82, 6.18, 4.7], [7.58, 7.16, 11.49], [11.44, 1.97, 1.44], [10.7, 7.33, 12.32], [5.64, 4.03, 4.6], [2.18, 9.14, 8.19], [5.64, 7.96, 1.12], [0.66, 1.27, 3.92], [8.31, 2.26, 11.0], [9.58, 5.16, 9.86], [9.98, 8.03, 5.01], [2.6, 3.82, 11.3], [2.01, 10.62, 11.44], [5.12, 1.9, 10.75], [12.87, 8.85, 0.32], [12.58, 9.38, 7.34], [11.12, 2.96, 7.3], [4.09, 10.26, 1.31], [6.42, 1.4, 3.41]]}}, "density": {"method": "The volume that VASP's r²SCAN+rVV10 gave after the learned potential's quench.", "known_error": "It was about 4% under the measured density in 32 chalcogenide glasses and films.", "g_per_cm3": 3.43}, "thermal_conductivity": {"method": "Calculated by the harmonic theory of Allen and Feldman, in r²SCAN+rVV10 without spin, by our plane-wave PAW DFT code. That relaxed the cell's atoms again at its volume, to 0.003 eV/Å, and found its force constants by perturbation theory, at 420 eV and Γ. They were interpolated to 4×4×4 wavevectors. The long-ranged forces of the Born charges are left out in this cell, where the filled and empty levels at that k-point, which may be a defect's, lie within 0.5 eV, and the levels there are smeared by 0.05 eV. A mode's diffusivity sums its couplings to the others by the heat flux, and we gave that sum's delta function a Gaussian's standard deviation of 0.68 meV, which is four spacings of the lower half of the modes. The modes have Bose–Einstein statistics, and the structure is frozen at every temperature. Anharmonicity, the long free paths of sound waves, any electrons' heat and a film's interfaces are left out.", "known_error": "It usually reads low, and it failed its check on changes. For about 35 chalcogenide glasses and films at room temperature, it gave a median of about 0.75 of the measured value, and 0.6 to 1.15 for eight in ten. Most bulk selenides read about 0.7, as did Ge₂Sb₂Te₅, the best-measured film, while one laboratory's films and two Te-rich glasses mostly read high. It followed the changes among bulk Ge–Ga–Se glasses, but among like tellurides it did worse than assuming none. Other temperatures are unchecked, and many such glasses soften or crystallise below 600 K.", "at_300_k_w_per_m_k": 0.22, "along_x_y_and_z_at_300_k_w_per_m_k": [0.24, 0.199, 0.22], "by_temperature_w_per_m_k": {"100 K": 0.169, "150 K": 0.194, "200 K": 0.207, "250 K": 0.215, "300 K": 0.22, "400 K": 0.225, "500 K": 0.228, "600 K": 0.229}}, "run_times": ["r²SCAN+rVV10 relaxation, perturbation theory and Allen–Feldman sums in our DFT code (100 atoms): 778 s on 16 vCPUs (AMD EPYC)."]}